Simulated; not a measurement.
{"formula": "Ca3Al2As4", "space_group": "C2/c", "property": "elastic stiffness", "method": {"name": "r²SCAN, from the stresses under strains of about 1% with the atoms relaxed, at 0 K", "program": "dft", "known_error": "In our tests of r²SCAN on semiconductors and insulators without moments, the bulk modulus was typically 6% from the measured one (167 crystals), and the shear modulus 4%, mostly too high (57)."}, "notes": ["The constants are the independent ones, in Voigt's notation, with x along a and y in the plane of a and b.", "The first three moduli are a polycrystal's, as Hill's means of Reuss's and Voigt's bounds, and they give the sound speeds and the Debye temperature. The hydrostatic bulk modulus is a single crystal's, in the limit of zero pressure. The minimum conductivity is Cahill's estimate of what vibrations alone would carry in the same solid fully disordered, at high temperature, and isn't the crystal's.", "An elastically stable crystal can still have unstable vibrations.", "The remaining notes are on the crystal's structure and ground state.", "The gap in r²SCAN is typically 20 to 30% too narrow, by our tests."], "structure": {"cell": {"a": 12.982, "b": 10.108, "c": 6.636, "beta": 90.79}, "sites": [["Ca", "4e", 0, 0.0988, 0.25], ["Ca", "8f", 0.1214, 0.372, 0.9758], ["Al", "8f", 0.2038, 0.1241, 0.5891], ["As", "8f", 0.1115, 0.3294, 0.4763], ["As", "8f", 0.1544, 0.088, 0.9381]], "relaxed_in": "r²SCAN", "starting_structure": "a calculated one from the Materials Project"}, "values": {"bulk_modulus_GPa": 54.7, "shear_modulus_GPa": 34.3, "young_modulus_GPa": 85.1, "poisson_ratio": 0.24, "elastically_stable": true, "elastic_constants_GPa": {"C11": 106, "C12": 27.9, "C13": 33.6, "C22": 129, "C23": 30.4, "C33": 82.5, "C44": 29.1, "C55": 34.2, "C66": 38.0, "C15": -1.4, "C25": -0.9, "C35": -9.9, "C46": -5.3}, "density_g_per_cm3": 3.61, "hydrostatic_bulk_modulus_GPa": 53.7, "bulk_modulus_bounds_GPa": [53.7, 55.7], "shear_modulus_bounds_GPa": [33.2, 35.3], "universal_anisotropy_index": 0.35, "bulk_over_shear_modulus": 1.6, "young_moduli_along_x_y_z_GPa": [90.4, 115, 65.5], "linear_compressibilities_along_x_y_z_per_TPa": [5.56, 4.56, 8.52], "longitudinal_sound_speed_km_per_s": 5.27, "transverse_sound_speed_km_per_s": 3.08, "mean_sound_speed_km_per_s": 3.42, "debye_temperature_K": 352, "minimum_lattice_thermal_conductivity_W_per_m_K": 0.76}, "measured": ["Measured: density 3.71 g/cm³ (X-ray density, X-ray diffraction)."], "ground_state": {"method": "r²SCAN", "program": "dft", "energy_above_hull_meV_per_atom": 0, "magnetic_order": "none"}, "run_times": {"this_property": ["r²SCAN relaxation in a fixed cell for the elastic constants, 9 runs (18 atoms, 48 k-points): from 9 s (3 steps) to 29 s (5 steps) on 16 vCPUs, summing to 3.0 min."]}}